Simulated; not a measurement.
{"formula": "KInW2O8", "space_group": "P-3m1", "property": "refractive index and optical absorption", "method": {"name": "r²SCAN by independent particles, moved to HSE06's gap, without excitons, local fields, phonons or spin–orbit coupling", "program": "dft", "known_error": "In our tests on 54 crystals with direct gaps over 1.2 eV, it missed the refractive index measured below the gap by 3% on average, while Abbe numbers were about a quarter too high, and absorption near the edge was often only half the measured."}, "notes": ["If p, d or f levels of W form a band edge, spin–orbit coupling mixes them, which can brighten a weak or forbidden transition, though not one that parity forbids.", "The onsets share the error of HSE06's gap. In our tests on 35 oxides of early transition metals to which it gave over 4 eV, HSE06's gap was always wider than the measured one, mostly an edge of absorption, by 1.0 eV on average.", "The remaining notes are on the crystal's structure and ground state.", "A real form can lie above another if it is made at high pressure or temperature. DFT can also misrank two forms, as r²SCAN puts rutile above anatase, and hcp Co above bcc.", "In a wide-gap oxide of Ti, V, Nb, Ta, Mo or W, the gap in r²SCAN is typically 0 to 15% below the measured edge of absorption, by our tests."], "caution": "The crystal's structure or ground state is in some doubt; see the notes after the results.", "structure": {"cell": {"a": 5.853, "c": 7.198}, "sites": [["K", "1a", 0, 0, 0], ["In", "1b", 0, 0, 0.5], ["W", "2d", "1/3", "2/3", 0.2409], ["O", "2d", "1/3", "2/3", 0.9996], ["O", "6i", 0.1659, 0.8341, 0.3187]], "relaxed_in": "r²SCAN", "starting_structure": "a measured one from the Crystallography Open Database"}, "values": {"refractive_index_at_long_wavelengths": 1.75, "electronic_permittivity": 3.07, "refractive_index_at_589_nm": 1.78, "refractive_index_at_589_nm_by_polarisation": {"across c": 1.76, "along c": 1.81}, "birefringence_at_long_wavelengths": 0.044, "birefringence_at_589_nm": 0.047, "abbe_number": 41, "onset_of_direct_absorption_at_1_per_μm_eV": 6.4, "onset_above_band_gap_eV": 0.12, "onset_of_direct_absorption_at_10_per_μm_eV": 6.55, "direct_absorption_at_589_nm_per_μm": 0, "efficiency_of_an_ideal_solar_cell_0.5_μm_thick_by_direct_absorption_percent": 0.0}, "ground_state": {"method": "r²SCAN", "program": "dft", "energy_above_hull_meV_per_atom": 34, "magnetic_order": "none"}, "notes_on_the_results": {"notes": ["Every transition is moved up by 1.10 eV, which makes the least direct gap 6.33 eV, as in HSE06. The band gap in HSE06 is 6.28 eV, and without phonons nothing is absorbed between the two.", "The transition across r²SCAN's least direct gap, at M, is forbidden or nearly so: its Kane energy 2|p|²/m is under 0.01 eV. The first transition at that point whose mean Kane energy is 1 eV or more lies 0.47 eV higher.", "The polarisations' onsets lie close together: their spread, from where one reaches 1 per μm to where all do, is 0.03 eV.", "Up to 13 eV, the mean ε₂, smoothed, has peaks of 5.7 at 7.3 eV, 4.4 at 9.7 eV, 4.2 at 10.4 eV and 3.8 at 11.2 eV.", "The remaining notes are on the crystal's structure and ground state.", "The crystal's relaxation began in space group P-3c1 with 24 atoms in the primitive cell, and ended within 0.03 Å of the higher symmetry of space group P-3m1.", "The crystal lies 34 meV per atom above another structure of this formula, one built by analogy in space group C2/c."]}, "run_times": {"this_property": ["HSE06 single point with band energies (12 atoms, 36 k-points, bands at 4 k-points): 22 s on 16 vCPUs (AMD EPYC).", "r²SCAN single point with independent-particle optics, 2 runs (12 atoms, 100 k-points): 15 s (1 k-point for the optics, 36 empty bands) and 7.5 min (53 empty bands) on 4 vCPUs (AMD EPYC).", "Together these used 37 vCPU-minutes."]}}